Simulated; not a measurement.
{"formula": "FeAu8", "space_group": "I4/mmm", "property": "magnetic moments under pressure", "method": {"name": "r²SCAN, from cells of slightly less and more volume with the shape and atoms relaxed, at 0 K", "program": "dft", "known_error": "In our tests of r²SCAN on three strongly magnetic metals, the net moment's fall with pressure was within 12% of the measured one in two of them, but three times too small in YFe₂, and in 29 crystals whose d ln m/d ln V was 1 or more, another meta-GGA found no magnetic order in half, and typically differed by a factor of two in the rest."}, "notes": ["The values leave out spin–orbit coupling.", "The remaining notes are on the crystal's structure and ground state.", "r²SCAN puts the magnetic metals Cr, Fe and Co too low in energy beside many of their compounds, so one that has been made can seem unstable, most of all where that element is among its competing phases.", "r²SCAN can give a metal moments that are too large, or that the real one lacks, and can choose the wrong order."], "caution": "Some of these results are doubtful; see the notes after them.", "structure": {"cell": {"a": 8.783, "c": 4}, "sites": [["Fe", "2a", 0, 0, 0], ["Au", "8h", 0.3383, 0.3383, 0], ["Au", "8i", 0.3297, 0, 0]], "relaxed_in": "r²SCAN", "starting_structure": "a calculated one from the Alexandria database"}, "values": {"log_moment_slope_with_log_volume": 0.26, "hydrostatic_bulk_modulus_GPa": 149}, "ground_state": {"method": "r²SCAN", "program": "dft", "energy_above_hull_meV_per_atom": 43, "magnetic_order": "antiferromagnetic"}, "notes_on_the_results": {"notes": ["With 2% less and more volume (steps of 0.02 in ln V), and the shape and atoms relaxed, in the same magnetic order, the pressure changes by +3.16 and −2.80 GPa, which is a bulk modulus of 149 GPa. Each 1% of volume changes a by 0.36% and c by 0.28%.", "The integral of the spin density's size, which is 0.41 μB per atom, changes by −0.53% when squeezed and by +0.50% when stretched, so d ln m/d ln V is 0.26.", "Its elastic constants didn't settle whether the structure is mechanically stable, and these results are for it with its symmetry kept.", "The remaining notes are on the crystal's structure and ground state.", "In its magnetic order, a distortion strains the crystal by up to 0.9% and shifts atoms by up to 0.02 Å, which is averaged out in the structure that is given."]}, "run_times": {"this_property": ["r²SCAN relaxation in a fixed cell, 9 runs (18 atoms, 300 k-points, spin-polarised): from 60 s (1 step) to 3.1 min (3 steps) on 16 vCPUs (Intel Xeon), summing to 18 min."]}}